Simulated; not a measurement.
{"formula": "Pd6PtAg", "space_group": "P4/mmm", "property": "Bader charges", "method": {"name": "r²SCAN, with Bader's analysis of the density", "program": "our DFT code", "known_error": "In our tests on over 100 crystals, our DFT code's and VASP's mean charges of an element differed by 0.01 e in the median, and by about 0.3 e at most, in perchlorates, where our DFT code's match a calculation with all the electrons."}, "notes": ["Sites are numbered by element in the order of the structure's list, and are given only where an element's atoms differ by 0.05 e or more.", "A Bader charge is not an oxidation state: in a salt it's usually smaller, and in an alloy it also counts how the atoms share the space.", "Our own script averages the atoms' charges, and gives any maximum of the density on a bond between two like atoms of a non-metal or metalloid to those atoms.", "Electrons between the atoms, as in an electride, count as an atom's unless the density has a maximum there.", "The values leave out spin–orbit coupling.", "The remaining notes are on the crystal's structure and ground state.", "The magnetic orders were compared without spin–orbit coupling, which is strong on Pt, and can change which is lowest."], "caution": "The crystal's structure or ground state is in some doubt; see the notes after the results.", "values": {"mean_charges_e": {"Pd": 0.01, "Pt": -0.19, "Ag": 0.13}, "charges_of_unlike_sites_e": {"Pd1": 0.06, "Pd2": -0.05, "Pd3": 0.01}, "mean_basin_volumes_Å3": {"Pd": 15.0, "Pt": 16.9, "Ag": 14.9}}, "structure": {"cell": {"a": 3.931, "c": 7.894}, "sites": [["Pd", "1a", 0, 0, 0], ["Pd", "1b", 0, 0, 0.5], ["Pd", "4i", 0, 0.5, 0.2461], ["Pt", "1c", 0.5, 0.5, 0], ["Ag", "1d", 0.5, 0.5, 0.5]], "relaxed_in": "r²SCAN", "starting_structure": "a calculated one from the Alexandria database"}, "ground_state": {"method": "r²SCAN", "program": "our DFT code", "energy_above_hull_meV_per_atom": 18, "magnetic_order": "ferromagnetic"}, "notes_on_the_results": {"notes": ["The remaining notes are on the crystal's structure and ground state.", "The crystal lies 18 meV per atom above another structure of this formula, one built by analogy with a form of Pd₆PtCu, in space group Fm-3m.", "DFT often gives a metal weak moments that the real one lacks, so this one's may not be real."]}, "run_times": {"this_property": ["Our DFT code, r²SCAN single point with Bader charges (8 atoms, 810 k-points, spin-polarised): 71 s on 4 vCPUs (Intel Xeon)."]}}